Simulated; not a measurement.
{"what": "The passage of one Pb atom through monolayer 1H-MoSe₂ with one Se vacancy in the upper face.", "series": ["Metals through monolayer 1H-MoSe₂ with one Se vacancy in the upper face (the metal changes)", "Pb through openings in monolayer 1H-MoSe₂ (the opening changes)", "Pb through sheets with one chalcogen vacancy in the upper face (the sheet changes)"], "method": "Plane-wave PAW DFT in our DFT code, with a smooth cutoff about 450 eV, Gaussian smearing of 0.01 eV, a dipole correction and a search for lower electronic states at each minimum and top. Structures, and every value that names no other method, are from r²SCAN+rVV10 on Γ alone, at its own lattice constant. The values of HSE06+rVV10, rev-vdW-DF2, RPBE are single points at those structures, and not their own minima or saddles. HSE06's rVV10 has our DFT code's own fitted damping. RPBE has no dispersion. Each value under energies includes the change that r²SCAN+rVV10 gave on a Γ-centred 3×3 k-mesh. The periodic cell is neutral, with one guest, and the sheet free-standing, with no substrate, metal film or field. Energies are static, with no zero-point or thermal terms, and with collinear spin and no spin–orbit coupling.", "search": "The learned potential PET-MAD-S 1.6 proposed the structures: it dropped the atom on up to ten spots of each face (or of one, where they're alike) and put it at 16 random places in the sheet, all within 2.5 Å of the defect's middle, and relaxed 12 ways through, of which 2 had their minima relaxed in DFT. The minima and tops given here were then relaxed in r²SCAN+rVV10, with every atom free and the cell fixed, the tops by a climbing elastic band. The atom was also dropped into the widest channel in r²SCAN+rVV10 itself. The path is the lowest over all those hops, which may be joined through copies by symmetry. Hops that looked far lower than the highest weren't climbed. No path was tried on which the atom stays behind in place of one of the sheet's, so a lower route may exist.", "lab_check": "The barriers are unchecked, as we found no measured one for a metal's passage through a known opening. Against related measurements, mostly on supported sheets or bulk crystals, r²SCAN+rVV10 missed two of our marks. Taking a top under the free atom's energy plus 0.3 eV as passable, it gave 4 of 5 reported outcomes (3 of them inferred with DFT's help), but not the only one that was blocked, Au at bilayer silica. For K on graphene it gave a binding 46% (0.46 eV) stronger, and a height just over 7% lower, than those on graphite, against marks of 25% and 7%. It met our marks on 6 bond lengths in graphene's holes (1.2% off on average; 4 are EXAFS fits of N-doped carbon powders) and on adatoms' sites and magnetism (5 of 6 right, but not Co's site).", "known_errors": "The search can miss a lower path or minimum. A second one, with other random starts and twice the effort, moved 5 of 58 random cases' barriers by over 0.1 eV: one down by 0.4 eV (53%), and four up by 8 to 14%. Another learned potential led DFT to a barrier over 0.1 eV lower in 2 of 27 (by 4 to 5%), and to such a deeper minimum in 1 of 28 (by 7% of its binding). Cells about twice as large moved 10 barriers by 0.05 eV on average (1.5% of their mean, but 45% of the smallest), and their binding energies by up to 7%, though the cases that depend most on the k-mesh weren't among them. In 4 cases VASP, on the same structures, differed by up to 0.02 eV in the barrier (at most 8%) and up to 0.13 eV in the binding energy (29% of that one).", "definitions": "A minimum counts if the guest has pulled none of the sheet's atoms from its place and lies within 3.3 Å of the defect's axis, or else only where no other was found. A landing is the lowest such one that an atom dropped from that side relaxed into, which can lie within the sheet, or at which the proposed paths stopped at over 2.2 Å from the middle on that side, if the way from there has the same top. A barrier is the path's top over that landing, so it leaves out the energy to get away again afterwards. The binding energy is the free atom's and the empty sheet's, less that of the deepest minimum that counts, which needn't lie on the path. A height is over the sheet's middle plane, as that lies about the atom. The solid metal is fcc Pb.", "empty_sheet": {"cell": "Mo27Se53", "unstrained_lattice_constant_A": 3.304, "faces_are_alike": false, "widest_straight_channel_radius_to_the_nuclei_A": 1.83, "cell_moment_muB": {"r²SCAN+rVV10": 0.0, "HSE06+rVV10": 0.0, "rev-vdW-DF2": 0.0, "RPBE": 0.0}, "highest_filled_and_lowest_empty_level_from_the_upper_vacuum_eV": {"r²SCAN+rVV10": [-5.6, -4.42], "HSE06+rVV10": [-5.84, -4.23]}, "about": "This is the lowest form that was found from starts near the plain cut. One whose atoms have hopped to other sites could be lower.", "largest_move_as_the_opening_relaxed_A": 0.16}, "free_atom_moment_muB": {"r²SCAN+rVV10": 2.0, "HSE06+rVV10": 2.0, "rev-vdW-DF2": 2.0, "RPBE": 2.0}, "energies": {"barrier_from_above_eV": {"r²SCAN+rVV10": 6.55, "HSE06+rVV10": 6.38, "rev-vdW-DF2": 6.37, "RPBE": 6.39}, "barrier_from_below_eV": {"r²SCAN+rVV10": 4.44, "HSE06+rVV10": 4.08, "rev-vdW-DF2": 4.32, "RPBE": 4.59}, "binding_energy_eV": {"r²SCAN+rVV10": 3.43, "HSE06+rVV10": 3.85, "rev-vdW-DF2": 3.28, "RPBE": 2.41}, "top_over_the_free_atom_eV": {"r²SCAN+rVV10": 3.12, "HSE06+rVV10": 2.53, "rev-vdW-DF2": 3.09, "RPBE": 3.98}, "deepest_minimum_over_the_solid_metal_eV": {"r²SCAN+rVV10": -0.33}, "top_over_the_solid_metal_eV": {"r²SCAN+rVV10": 6.22}, "deepest_minimum_over_an_adatom_on_the_perfect_sheet_eV": {"r²SCAN+rVV10": -2.38, "HSE06+rVV10": -2.78, "rev-vdW-DF2": -2.2, "RPBE": -1.86}, "top_over_an_adatom_on_the_perfect_sheet_eV": {"r²SCAN+rVV10": 4.18, "HSE06+rVV10": 3.6, "rev-vdW-DF2": 4.17, "RPBE": 4.53}}, "agreement": {"barrier_from_above": "The 4 functionals span 0.18 eV (3% of r²SCAN+rVV10's value), and agree on the sign.", "binding_energy": "The 4 functionals span 1.44 eV (42% of r²SCAN+rVV10's value), and agree on the sign.", "top_over_the_free_atom": "The 4 functionals span 1.45 eV (46% of r²SCAN+rVV10's value), and agree on the sign."}, "rates": {"about": "log₁₀ of the passages a second of an atom at the upper landing, by Arrhenius's law with an assumed, and not calculated, attempt frequency of 10¹³ per second. It leaves out getting away on the far side, and the atom's leaving by easier ways.", "at_100_C": {"r²SCAN+rVV10": -75.5, "HSE06+rVV10": -73.2, "rev-vdW-DF2": -73.0, "RPBE": -73.3, "spread_in_decades": 2.4}, "at_400_C": {"r²SCAN+rVV10": -36.0, "HSE06+rVV10": -34.8, "rev-vdW-DF2": -34.7, "RPBE": -34.8, "spread_in_decades": 1.3}}, "landing_from_above": {"height_A": 2.4, "nearest_neighbours_A": {"Mo": [3.06, 3.06, 3.06]}, "guest_hirshfeld_moment_muB": 0.2, "guest_bader_charge_e": 0.46, "largest_move_of_a_sheet_atom_A": 0.09, "cell_moment_muB": {"r²SCAN+rVV10": 2.0, "HSE06+rVV10": 2.0, "rev-vdW-DF2": 2.0, "RPBE": 2.0}, "highest_filled_and_lowest_empty_level_from_the_upper_vacuum_eV": {"r²SCAN+rVV10": [-5.17, -4.52], "HSE06+rVV10": [-5.5, -4.37]}}, "landing_from_below": {"height_A": -3.95, "nearest_neighbours_A": {"Se": [2.83, 2.85]}, "guest_hirshfeld_moment_muB": 0.72, "guest_bader_charge_e": 0.61, "largest_move_of_a_sheet_atom_A": 0.11, "cell_moment_muB": {"r²SCAN+rVV10": 0.0, "HSE06+rVV10": 0.0, "rev-vdW-DF2": 0.0, "RPBE": 0.0}, "highest_filled_and_lowest_empty_level_from_the_upper_vacuum_eV": {"r²SCAN+rVV10": [-4.97, -4.3], "HSE06+rVV10": [-5.27, -4.14]}}, "top_of_the_path": {"height_A": -1.64, "nearest_neighbours_A": {"Se": [2.49], "Mo": [2.67, 3.18, 3.18]}, "guest_hirshfeld_moment_muB": 0.14, "guest_bader_charge_e": 0.48, "sheet_bonds_opened": ["Mo–Se from 2.49 to 5.08 Å"], "sheet_bonds_made": ["Mo–Se from 4.21 to 2.64 Å"], "largest_move_of_a_sheet_atom_A": 1.49, "cell_moment_muB": {"r²SCAN+rVV10": 2.0, "HSE06+rVV10": 2.0, "rev-vdW-DF2": 2.0, "RPBE": 2.0}, "highest_filled_and_lowest_empty_level_from_the_upper_vacuum_eV": {"r²SCAN+rVV10": [-5.07, -4.71], "HSE06+rVV10": [-5.41, -4.66]}, "energy_of_bending_the_sheet_alone_eV": 6.14}, "path": {"about": "From above to below, in r²SCAN+rVV10, without the finer mesh. Energies count from the landing from above, and the images' include the smearing's entropy.", "steps": [{"minimum_eV": 0.0, "height_A": 2.4, "nearest_neighbours_A": {"Mo": [3.06, 3.06, 3.06]}}, {"hop": "climbed", "top_eV": 6.53, "images_height_A": [2.4, 2.08, 1.45, 0.82, -0.29, -1.64, -2.91, -3.23, -3.49], "images_eV": [0.0, 2.9, 3.19, 3.74, 4.9, 6.53, 5.32, 3.95, 2.17], "images_cell_moment_muB": [2.0, 2.0, 0.0, 2.0, 0.0, 2.0, 2.0, 2.0, 2.0]}, {"minimum_eV": 2.17, "height_A": -3.49, "nearest_neighbours_A": {"Se": [2.76, 2.78, 2.78]}}, {"hop": "not climbed, as it looked far lower than the highest"}, {"minimum_eV": 2.12, "height_A": -3.95, "nearest_neighbours_A": {"Se": [2.83, 2.85]}}], "crosses_this_far_from_the_axis_A": 1.0, "higher_paths_tops_eV": [6.98]}, "structures": {"about": "Cartesian positions in Å, from r²SCAN+rVV10, of the guest and of 24 of the sheet's atoms about its way.", "cell": [[14.866, 8.583, 0.0], [-14.866, 8.583, 0.0], [0.0, 0.0, 17.0]], "empty": ["Mo 3.26 -1.88 -0.04", "Mo 1.57 0.90 -0.10", "Se 3.19 0.00 1.62", "Se 3.29 0.02 -1.70", "Mo 4.93 0.95 0.00", "Mo -1.57 0.90 -0.10", "Se 0.00 0.00 -1.81", "Se -1.60 2.76 1.62", "Se -1.66 2.84 -1.70", "Mo 0.00 3.77 -0.04", "Se 1.60 2.76 1.62", "Se 1.66 2.84 -1.70", "Mo 3.29 3.79 0.00", "Se 4.94 2.85 1.67", "Se 4.96 2.86 -1.64", "Mo -3.26 -1.88 -0.04", "Se -1.59 -2.76 1.62", "Se -1.63 -2.86 -1.70", "Mo 1.64 -4.75 0.00", "Mo 0.00 -1.81 -0.10", "Se 1.59 -2.76 1.62", "Se 1.63 -2.86 -1.70", "Se -3.19 0.00 1.62", "Se -3.29 0.02 -1.70"], "landing_from_above": ["Pb 0.00 0.00 2.34", "Mo 3.29 -1.90 -0.01", "Mo 1.63 0.94 -0.07", "Se 3.25 0.00 1.64", "Se 3.31 0.00 -1.69", "Mo 4.95 0.95 0.00", "Mo -1.63 0.94 -0.07", "Se 0.00 0.00 -1.72", "Se -1.62 2.82 1.64", "Se -1.66 2.87 -1.69", "Mo 0.00 3.80 -0.01", "Se 1.62 2.82 1.64", "Se 1.66 2.87 -1.69", "Mo 3.30 3.81 0.00", "Se 4.95 2.86 1.66", "Se 4.96 2.86 -1.65", "Mo -3.29 -1.90 -0.01", "Se -1.63 -2.81 1.64", "Se -1.66 -2.87 -1.69", "Mo 1.65 -4.76 0.00", "Mo 0.00 -1.88 -0.07", "Se 1.63 -2.81 1.64", "Se 1.66 -2.87 -1.69", "Se -3.25 0.00 1.64", "Se -3.31 0.00 -1.69"], "landing_from_below": ["Pb 1.73 0.16 -4.03", "Mo 3.26 -1.93 -0.04", "Mo 1.56 1.01 -0.13", "Se 3.17 0.02 1.56", "Se 3.31 -0.01 -1.69", "Mo 4.95 0.97 -0.02", "Mo -1.56 0.94 -0.10", "Se -0.01 -0.03 -1.79", "Se -1.59 2.77 1.62", "Se -1.67 2.87 -1.70", "Mo 0.00 3.79 -0.04", "Se 1.59 2.79 1.64", "Se 1.66 2.90 -1.73", "Mo 3.29 3.80 0.00", "Se 4.94 2.85 1.66", "Se 4.97 2.88 -1.65", "Mo -3.27 -1.89 -0.04", "Se -1.60 -2.78 1.61", "Se -1.66 -2.90 -1.73", "Mo 1.64 -4.77 0.00", "Mo -0.02 -1.90 -0.14", "Se 1.58 -2.79 1.61", "Se 1.66 -2.91 -1.72", "Se -3.17 0.01 1.61", "Se -3.30 0.02 -1.69"], "top_of_the_path": ["Pb 1.03 0.59 -1.94", "Mo 3.37 -1.93 -0.14", "Mo 2.85 1.65 -0.30", "Se 3.34 -0.02 1.52", "Se 3.83 -0.20 -1.88", "Mo 5.26 0.77 0.07", "Mo -1.80 0.65 -0.49", "Se -1.02 -0.59 -2.71", "Se -1.50 2.50 1.35", "Se -1.65 2.85 -1.84", "Mo 0.01 3.88 -0.14", "Se 1.65 2.90 1.52", "Se 1.75 3.42 -1.88", "Mo 3.30 4.17 0.07", "Se 4.89 2.82 1.67", "Se 4.87 2.81 -1.53", "Mo -3.44 -1.99 -0.16", "Se -1.67 -2.72 1.46", "Se -1.93 -3.17 -1.86", "Mo 1.60 -4.68 -0.05", "Mo -0.34 -1.89 -0.49", "Se 1.42 -2.55 1.35", "Se 1.64 -2.85 -1.84", "Se -3.19 -0.08 1.46", "Se -3.71 -0.08 -1.86"]}, "run_times": ["relaxation with r²SCAN+rVV10 in our DFT code (3 atoms): 7 s on 8 vCPUs (AMD EPYC).", "starting structures, relaxed by the learned potential PET-MAD-S 1.6 (80 atoms): 46 s on 4 vCPUs (AMD EPYC).", "r²SCAN+rVV10 relaxations in our DFT code, with searches for lower electronic states, 20 runs (80 to 81 atoms): 147 to 656 s each on 16 vCPUs (AMD EPYC).", "a search for resting places and paths, by the learned potential PET-MAD-S 1.6 (81 atoms): 1,583 s on 8 vCPUs (AMD EPYC).", "r²SCAN+rVV10 climbing elastic band in our DFT code, with a search for lower electronic states at its top, 2 runs (81 atoms): 3,441 to 5,130 s each on 16 vCPUs (AMD EPYC, Intel Xeon).", "single points in our DFT code, with searches for lower electronic states, by r²SCAN+rVV10, rev-vdW-DF2, RPBE, 5 runs (1 to 81 atoms): 247 to 2,635 s each on 16 vCPUs (AMD EPYC, Intel Xeon).", "HSE06+rVV10 single point in our DFT code, started from r²SCAN+rVV10's, with searches for lower electronic states, 4 runs (80 to 81 atoms): 47 to 71 s each on one H100.", "single points in our DFT code, with searches for lower electronic states, by r²SCAN+rVV10 (80 atoms): 449 s on 16 vCPUs (AMD EPYC).", "HSE06+rVV10 single point in our DFT code, started from r²SCAN+rVV10's, with searches for lower electronic states (1 atoms): 20 s on one H200.", "r²SCAN+rVV10 relaxation of the solid metal in our DFT code (1 atoms): 16 s on 8 vCPUs (AMD EPYC)."]}